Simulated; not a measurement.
{"case": "S in place of Si at the interface of PtSi(001) on Si(001)", "method": "The results below are calculated by density functional theory, and not measured. Each follows the name of its functional. The learned potential PET-MAD relaxed 323 starting structures. From its lowest, undistorted sites and displacements of the best, r²SCAN in our DFT code (PAW, 500 eV, Gaussian smearing of 0.1 eV) relaxed 40 to 0.02 eV/Å on a shifted 2×2 k-mesh, and gave the listed sites' values on 4×4. The slab has a dipole correction. Its two ends are held, at the distance that PET-MAD's relaxation or else the clean cell gave, unless r²SCAN's stress across it was over 0.3 GPa and so reset that. HSE06, also in our DFT code, ran on the whole cell at r²SCAN's structures. Its value is its difference from r²SCAN on 2×2, added to r²SCAN's. Taking that on 2×2 with another shift instead moves the energies and shifts that are given by up to 0.01 eV. For 1 of HSE06's sites our DFT code warned that a state with a gap or unpaired electrons might lie lower, which wasn't pursued. Band edges are the bulk crystal's in the same functional, placed in the cell by the potential at its atoms. A site has spin only where a moment is given. Nothing has spin–orbit coupling.", "check_against_measurements": "This method failed its check against measurements: r²SCAN missed 14 segregation and partition energies at silicides and germanides by 0.46 eV (root mean square), against 0.28 eV for guessing zero, though nearly all of those rest on one study each and about half weren't at equilibrium. Its shifts at the lowest site missed 22 measured changes in the effective barrier, mostly at unknown densities of dopant, by 0.26 eV, against 0.29 eV for guessing no change, and had the right sign for only 11 of the 15 that were 0.1 eV or more. No measurement tested the segregation energy from the semiconductor's interior, which site is lowest, the barriers themselves, or any value in HSE06 or at the lower density.", "numerical_checks": "In 24 cases at contacts, r²SCAN single points in VASP came within 0.08 eV of our DFT code's for one segregation energy each and any shift, and a finer k-mesh moved those by up to 0.04 eV. A longer search found no lower site for that energy but for a form of Se in Si that only a dense sheet can take. A slab thinner by a fifth moved four dopants' energies at one contact by up to 0.07 eV from the semiconductor's interior and 0.13 eV from the metal's.", "limits": "This is one ordered interface at 0 K, with one dopant atom in each cell. It has no steps, dislocations, vacancies, clusters or second phases, which can dominate a real sample, and nothing tests whether so much of the dopant would dissolve.", "interface": "Calculated figures here are r²SCAN's, unless another method is named. PtSi (MnP type, space group Pnma, with a = 5.61, b = 3.61 and c = 5.95 Å before straining) is laid with its (001) face on Si(001), and its [0 1 0] direction along the semiconductor's [1 0 0]. The semiconductor has r²SCAN's own lattice, and the contact is strained to fit it, by +0.5% along that direction and −3.0% across it. That leaves it under a mean compression of 2.9 GPa, which a relaxed film lacks. That stress raises a dopant's energy inside the contact by about 0.09 eV for each 5 Å³ that it adds, and does the opposite for one that shrinks the crystal. This orientation was picked because it fits a small cell, and needn't be the one in which a real film grows. Inside the contact, atoms have relaxed 0.07 Å (root mean square) off the strained crystal's sites. The Si ends in a plane of 8 Si, with 2 bonds between those atoms. The next plane has 2 Si, and the one over it 6 Si. The bonds from the semiconductor to the contact, up to 1.2 times the sum of the covalent radii, are 10 Si–Si of 2.32 to 2.49 Å and 2 Si–Pt of 2.44 Å. The contact lacks 1 Pt, whose site 2.6 Å over the boundary is empty. The slab has 29 Å of the semiconductor under 15 Å of the contact. The contact's far face is held on the strained crystal's sites, and is bare. Hydrogen closes every bond of the semiconductor's far face. The learned potential PET-MAD searched over where each crystal ends and how the two lie, with single atoms of Pt and Si added or removed, and r²SCAN relaxed 10 of its lowest structures. The lowest of those was taken. Short anneals with that potential then found no lower arrangement of the same atoms. The search may have missed a lower structure, and kept only abrupt ones, so any mixing or further reaction of the two crystals is left out. The structure wasn't compared with a measured one.", "definitions": "The segregation energy is that of the cell with S on the lowest site found at the interface, less that with it on the lowest found in one side's interior, both in place of Si. It is negative where the dopant prefers the interface, which reaches from about 3.7 Å under the boundary to 3.6 Å over it. The boundary is the height at which Si, below, meets PtSi. The energies in sites count from that lowest site at the interface. Every cell is neutral and has one dopant, so in an interior too the dopants form a sheet. Its carriers can pass to the other side, 1 to 2 nm away, so that reference isn't a bulk crystal's at a set Fermi level. The shift is the doped cell's barrier for electrons less the clean cell's, from the electrostatic potential at the deep atoms of each side, so that it includes any band bending in the first 1 to 2 nm. The barrier for holes changes by as much the other way. A barrier lies between the Fermi level and a band edge of bulk Si, and is negative where the Fermi level is in that band. S was also tried in place of Pt or as an interstitial, with DFT only where the potential put that near the lowest. Sites that replace different atoms are compared at the chemical potentials that the crystals Si and PtSi set.", "warnings": ["There is no value at a lower density, so how far the results are from a lone dopant's is untested.", "Some of these results are doubtful; see the notes after them."], "dopant_density_in_1e14_per_cm2": 0.84, "segregation_energy_eV": {"from the interior of Si": {"r2SCAN": -2.09, "HSE06": -2.2}, "from the interior of PtSi": {"r2SCAN": -2.56, "HSE06": -2.93}}, "electron_barrier_shift_eV": {"r2SCAN": -0.31, "HSE06": -0.41}, "lowest_site_at_the_interface": {"relaxed_in": "r2SCAN", "place": "the first atomic layer of Si", "sort": "in place of Si", "height_over_the_boundary_A": -0.9, "neighbours": "3 Si at 2.26 to 2.35 Å", "replaces_atom": 182}, "partition_energy_eV": {"inside PtSi less inside Si": {"r2SCAN": 0.47, "HSE06": 0.73}}, "barriers_eV": {"r2SCAN": {"clean": {"for electrons": 0.75, "for holes": 0.03}, "doped": {"for electrons": 0.44, "for holes": 0.34}}, "HSE06": {"clean": {"for electrons": 1.0, "for holes": 0.15}, "doped": {"for electrons": 0.59, "for holes": 0.56}}}, "over_all_sorts_of_site_in_r2SCAN": {"lowest_sort": {"at the interface": "as an interstitial", "inside Si": "in place of Si", "inside PtSi": "in place of Pt"}, "segregation_energy_eV": {"from the interior of Si": -2.6, "from the interior of PtSi": -2.97}, "electron_barrier_shift_eV": 0.02}, "sites": [{"relaxed_in": "r2SCAN", "place": "the interior of Si", "sort": "in place of Si", "height_over_the_boundary_A": -15.6, "neighbours": "4 Si at 2.45 to 2.46 Å", "replaces_atom": 83, "counts_as_the_interface": false, "energy_eV": {"r2SCAN": 2.09, "HSE06": 2.2}, "raises_the_upper_ends_levels_against_the_lowers_by_eV": {"r2SCAN": 0.75}}, {"relaxed_in": "r2SCAN", "place": "the seventh atomic layer of Si", "sort": "in place of Si", "height_over_the_boundary_A": -8.8, "neighbours": "4 Si at 2.43 to 2.47 Å", "replaces_atom": 151, "counts_as_the_interface": false, "energy_eV": {"r2SCAN": 1.9}, "raises_the_upper_ends_levels_against_the_lowers_by_eV": {"r2SCAN": 0.74}}, {"relaxed_in": "r2SCAN", "place": "the third atomic layer of Si", "sort": "in place of Si", "height_over_the_boundary_A": -3.5, "neighbours": "3 Si at 2.27 to 2.34 Å", "replaces_atom": 185, "largest_move_of_another_atom_A": 0.9, "counts_as_the_interface": true, "energy_eV": {"r2SCAN": 0.57, "HSE06": 0.44}, "electron_barrier_shift_eV": {"r2SCAN": -0.64, "HSE06": -0.77}}, {"relaxed_in": "r2SCAN", "place": "the second atomic layer of Si", "sort": "in place of Si", "height_over_the_boundary_A": -2.1, "neighbours": "3 Si at 2.29 to 2.36 Å", "replaces_atom": 181, "counts_as_the_interface": true, "energy_eV": {"r2SCAN": 0.26}, "electron_barrier_shift_eV": {"r2SCAN": -0.39}}, {"relaxed_in": "r2SCAN", "place": "the first atomic layer of Si", "sort": "in place of Si", "height_over_the_boundary_A": -0.9, "neighbours": "3 Si at 2.25 to 2.32 Å", "replaces_atom": 187, "moved_off_that_site_A": 0.5, "largest_move_of_another_atom_A": 0.8, "counts_as_the_interface": true, "energy_eV": {"r2SCAN": 0.18}, "electron_barrier_shift_eV": {"r2SCAN": -0.26}}, {"relaxed_in": "r2SCAN", "place": "the first atomic layer of Si", "sort": "in place of Si", "height_over_the_boundary_A": -0.9, "neighbours": "3 Si at 2.26 to 2.35 Å", "replaces_atom": 182, "counts_as_the_interface": true, "energy_eV": {"r2SCAN": 0.0, "HSE06": 0.0}, "electron_barrier_shift_eV": {"r2SCAN": -0.31, "HSE06": -0.41}}, {"relaxed_in": "r2SCAN", "place": "the first atomic layer of Si", "sort": "in place of Si", "height_over_the_boundary_A": -0.9, "neighbours": "3 Si at 2.28 to 2.36 Å", "replaces_atom": 192, "moved_off_that_site_A": 0.6, "counts_as_the_interface": true, "energy_eV": {"r2SCAN": 0.21}, "electron_barrier_shift_eV": {"r2SCAN": -0.09}}, {"relaxed_in": "r2SCAN", "place": "the interface", "sort": "as an interstitial", "height_over_the_boundary_A": -0.1, "neighbours": "2 Si at 2.14 to 2.22 Å and 1 Pt at 2.50 Å", "counts_as_the_interface": true, "energy_eV": {"r2SCAN": -0.51, "HSE06": -0.54}, "electron_barrier_shift_eV": {"r2SCAN": 0.02, "HSE06": 0.05}}, {"relaxed_in": "r2SCAN", "place": "the interface", "sort": "as an interstitial", "height_over_the_boundary_A": 0.0, "neighbours": "2 Si at 2.14 to 2.22 Å and 1 Pt at 2.51 Å", "largest_move_of_another_atom_A": 0.6, "counts_as_the_interface": true, "energy_eV": {"r2SCAN": -0.4}, "electron_barrier_shift_eV": {"r2SCAN": 0.02}}, {"relaxed_in": "r2SCAN", "place": "the interior of PtSi", "sort": "in place of Si", "height_over_the_boundary_A": 7.1, "neighbours": "3 Pt at 2.38 to 2.47 Å", "replaces_atom": 282, "moved_off_that_site_A": 0.6, "counts_as_the_interface": false, "energy_eV": {"r2SCAN": 2.56, "HSE06": 2.93}}, {"relaxed_in": "r2SCAN", "place": "the interior of PtSi", "sort": "in place of Si", "height_over_the_boundary_A": 7.1, "neighbours": "6 Pt at 2.45 to 2.93 Å", "replaces_atom": 243, "counts_as_the_interface": false, "energy_eV": {"r2SCAN": 2.65}, "raises_the_upper_ends_levels_against_the_lowers_by_eV": {"r2SCAN": 0.12}}, {"relaxed_in": "r2SCAN", "place": "the interior of PtSi", "sort": "in place of Pt", "height_over_the_boundary_A": 7.8, "neighbours": "3 Si at 2.23 to 2.34 Å and 1 Pt at 2.36 Å", "replaces_atom": 253, "moved_off_that_site_A": 0.9, "counts_as_the_interface": false, "energy_eV": {"r2SCAN": 2.47}}], "change_in_an_electrons_potential_energy": {"about": "In r²SCAN, with the dopant on that lowest site: the median over the other atoms in slices of 4 Å, against the deep atoms of Si.", "height_over_the_boundary_A": [-29, -27, -22, -18, -14, -10, -6, -2, 2, 6, 10, 14], "eV": [0.0, 0.0, 0.0, 0.0, 0.0, 0.0, -0.01, 0.02, 0.24, 0.3, 0.31, 0.31]}, "structures": {"about": "Cartesian positions in Å, both relaxed in r²SCAN. The doped one has the lowest site at the interface, and began from PET-MAD's relaxed structure. Atoms count from 1.", "cell": [[7.6993, 7.6993, 0.0], [-7.6993, 7.6993, 0.0], [0.0, 0.0, 58.7705]], "boundary_z": 37.02, "held_atoms": [1, 2, 9, 10, 17, 18, 25, 26, 33, 34, 41, 42, 49, 50, 57, 58, 65, 66, 67, 68, 69, 70, 71, 72, 73, 74, 75, 76, 77, 78, 79, 80, 245, 246, 247, 248, 258, 259, 260, 261, 271, 272, 273, 274, 284, 285, 286, 287, 297, 298, 299, 300, 310, 311, 312, 313], "clean": ["Si 7.388 7.701 7.873", "Si 0.037 1.927 9.159", "Si -5.742 5.777 10.518", "Si -5.779 7.702 11.878", "Si 3.845 11.553 13.239", "Si -3.850 5.779 14.600", "Si -1.925 1.930 15.961", "Si -1.925 3.855 17.322", "Si -0.311 3.851 7.873", "Si 0.037 5.776 9.159", "Si -5.742 9.627 10.518", "Si 1.921 3.853 11.878", "Si -3.854 7.703 13.239", "Si -3.850 9.629 14.600", "Si -1.925 5.780 15.960", "Si -1.925 7.705 17.322", "Si 3.539 11.551 7.873", "Si -3.813 5.776 9.159", "Si -1.892 1.928 10.518", "Si -1.929 3.853 11.878", "Si 7.695 7.703 13.239", "Si -0.001 1.929 14.599", "Si -5.775 5.780 15.960", "Si -5.775 7.705 17.321", "Si -4.161 7.701 7.873", "Si -3.813 9.626 9.159", "Si -1.892 5.777 10.518", "Si -1.929 7.702 11.878", "Si -0.004 3.854 13.239", "Si 0.000 5.779 14.599", "Si 1.924 1.930 15.960", "Si 1.924 3.855 17.322", "Si 3.538 3.851 7.873", "Si 3.886 5.776 9.159", "Si -1.892 9.627 10.518", "Si -1.929 11.552 11.878", "Si -0.004 7.703 13.239", "Si -0.001 9.629 14.599", "Si 1.924 5.780 15.961", "Si 1.924 7.705 17.322", "Si 3.538 7.701 7.873", "Si 3.886 9.626 9.159", "Si -1.892 13.477 10.518", "Si 5.770 7.702 11.878", "Si -0.004 11.553 13.239", "Si -0.001 13.478 14.599", "Si 1.924 9.629 15.960", "Si 1.924 11.555 17.322", "Si -0.311 7.701 7.873", "Si 0.037 9.626 9.159", "Si 1.957 5.777 10.518", "Si 1.921 7.703 11.878", "Si 3.845 3.854 13.239", "Si 3.849 5.779 14.600", "Si -1.925 9.629 15.961", "Si -1.925 11.555 17.322", "Si -0.311 11.551 7.873", "Si 0.037 13.476 9.159", "Si 1.957 9.627 10.518", "Si 1.921 11.552 11.878", "Si 3.845 7.703 13.239", "Si 3.849 9.629 14.600", "Si 5.774 5.780 15.960", "Si 5.774 7.705 17.322", "H 5.915 7.701 7.670", "H -7.444 7.701 6.500", "H 0.256 3.851 6.500", "H -1.784 3.851 7.670", "H -3.594 3.851 6.500", "H 2.065 11.551 7.670", "H -3.594 7.701 6.500", "H -5.634 7.701 7.670", "H 2.065 3.851 7.670", "H -3.594 11.551 6.500", "H 4.105 7.701 6.500", "H 2.065 7.701 7.670", "H 0.256 7.701 6.500", "H -1.784 7.701 7.670", "H 0.256 11.551 6.500", "H -1.784 11.551 7.670", "Si 0.000 0.006 18.683", "Si 0.000 1.931 20.044", "Si -5.773 5.782 21.406", "Si -5.771 7.707 22.766", "Si -3.847 3.858 24.129", "Si -3.846 5.784 25.489", "Si -1.915 1.934 26.848", "Si -1.909 3.861 28.206", "Si 0.001 15.401 29.560", "Si 0.000 3.856 18.683", "Si 0.001 5.781 20.044", "Si 1.926 1.932 21.404", "Si 1.927 3.857 22.764", "Si -3.847 7.709 24.129", "Si -3.844 9.634 25.490", "Si -1.916 5.784 26.846", "Si -1.918 7.703 28.215", "Si 0.007 3.853 29.586", "Si -3.850 3.856 18.682", "Si -3.849 5.780 20.043", "Si -1.924 1.932 21.406", "Si -1.923 3.858 22.767", "Si 0.003 0.008 24.125", "Si 0.005 1.933 25.485", "Si -5.773 5.782 26.847", "Si -5.772 7.709 28.203", "Si 3.857 11.541 29.546", "Si -3.850 7.705 18.682", "Si -3.849 9.631 20.043", "Si -1.925 5.781 21.404", "Si -1.924 7.706 22.765", "Si 0.003 3.859 24.126", "Si 0.006 5.784 25.487", "Si 1.930 1.936 26.847", "Si 1.927 3.855 28.216", "Si -3.851 7.690 29.564", "Si 3.850 3.856 18.683", "Si 3.850 5.782 20.043", "Si -1.925 9.632 21.405", "Si -1.925 11.558 22.765", "Si 0.000 7.708 24.125", "Si -0.004 9.632 25.486", "Si 1.925 5.785 26.858", "Si 1.925 7.717 28.214", "Si 3.853 3.867 29.574", "Si 3.849 7.706 18.683", "Si 3.850 9.631 20.044", "Si 5.774 5.783 21.405", "Si 5.774 7.708 22.768", "Si -0.002 11.558 24.127", "Si 0.000 13.483 25.488", "Si 1.916 9.636 26.847", "Si 1.917 11.558 28.210", "Si 3.849 7.732 29.575", "Si 0.000 7.706 18.683", "Si 0.000 9.631 20.044", "Si 1.926 5.783 21.405", "Si 1.926 7.709 22.766", "Si 3.850 3.858 24.127", "Si 3.846 5.782 25.489", "Si -1.922 9.635 26.859", "Si -1.921 11.568 28.214", "Si 0.005 7.715 29.582", "Si 0.000 11.556 18.683", "Si 0.001 13.481 20.045", "Si 1.926 9.633 21.405", "Si 1.926 11.557 22.768", "Si 3.849 7.710 24.131", "Si 3.851 9.636 25.495", "Si 5.770 5.785 26.845", "Si 5.772 7.707 28.208", "Si -0.003 11.584 29.586", "Si -0.026 1.907 30.930", "Si 1.952 13.450 32.328", "Si -5.702 7.692 33.640", "Si -3.805 3.866 35.079", "Si -3.688 5.878 36.308", "Si 0.020 5.785 30.943", "Si -5.782 9.588 32.236", "Si 1.932 3.808 33.561", "Si -3.766 7.810 35.014", "Si -3.224 9.709 36.348", "Si -3.864 5.743 30.907", "Si 5.778 9.621 32.353", "Si -1.896 3.865 33.688", "Si -7.620 7.648 34.977", "Si 0.213 1.956 36.176", "Si -3.842 9.621 30.907", "Si -1.943 5.735 32.245", "Si -1.926 7.652 33.565", "Si 0.083 3.948 34.993", "Si 0.628 5.841 36.339", "Si 3.851 5.810 30.923", "Si -1.924 9.634 32.275", "Si -1.957 11.607 33.585", "Si -0.029 7.664 34.933", "Si -0.787 9.536 36.165", "Si 3.867 9.655 30.955", "Si 5.760 5.849 32.297", "Si 5.735 7.719 33.777", "Si -0.129 11.524 35.057", "Si -0.045 13.456 36.441", "Si 0.006 9.655 30.932", "Si 1.953 5.812 32.312", "Si 1.931 7.794 33.654", "Si 3.827 3.830 34.933", "Si 3.072 5.700 36.180", "Si 0.013 13.511 30.965", "Si 1.931 9.691 32.297", "Si 1.902 11.555 33.764", "Si 3.755 7.747 35.186", "Si 3.790 9.749 36.647", "Pt 0.093 6.270 38.673", "Pt 3.129 5.503 41.977", "Pt -2.775 11.153 42.594", "Pt 1.738 3.977 39.508", "Si 2.109 6.350 39.981", "Si 3.740 4.859 38.265", "Si -4.591 10.529 41.111", "Pt -3.806 10.092 38.690", "Pt -0.753 9.310 41.949", "Pt 1.087 7.320 42.585", "Pt -2.132 7.778 39.494", "Si -1.748 10.164 39.949", "Si -0.088 8.738 38.258", "Si -0.755 6.728 41.108", "Si 6.038 9.318 37.501", "Pt -2.739 3.463 39.058", "Pt 0.606 2.972 42.001", "Pt -5.290 8.627 42.569", "Pt -0.483 1.854 39.667", "Si -0.611 4.237 40.066", "Si 1.564 1.822 38.108", "Si -7.222 8.011 41.266", "Si 2.033 13.358 37.536", "Pt -6.547 7.315 39.065", "Pt -3.389 6.690 41.875", "Pt -1.451 4.789 42.484", "Si -4.453 7.938 39.997", "Si -2.215 5.683 38.151", "Si -3.489 4.249 41.149", "Pt 2.264 8.470 38.983", "Pt 5.771 8.152 41.946", "Pt -0.234 13.695 42.609", "Pt 4.494 6.758 39.697", "Si 4.357 9.133 40.195", "Si 6.459 7.060 38.195", "Si -2.095 13.064 41.233", "Pt -1.598 12.302 38.996", "Pt 1.892 11.986 41.955", "Pt 3.638 9.868 42.587", "Pt 0.654 10.643 39.713", "Si 0.496 13.011 40.188", "Si 2.595 11.126 38.342", "Si 1.773 9.237 41.227", "Si 1.165 4.891 43.258", "Pt -0.154 6.008 44.914", "Pt 3.211 5.586 47.955", "Pt -2.737 11.175 48.561", "Pt 1.944 4.250 45.627", "Si 1.220 4.907 49.340", "Si 1.852 6.658 46.273", "Si 3.841 4.803 44.258", "Si -4.641 10.587 47.260", "Pt -0.097 6.026 50.924", "Pt 1.828 4.101 51.614", "Si 1.853 6.643 52.270", "Si 3.778 4.718 50.268", "Si -2.737 8.671 43.203", "Pt -3.993 9.844 44.934", "Pt -0.635 9.436 47.956", "Pt 1.109 7.326 48.557", "Pt -1.909 8.081 45.610", "Si -2.631 8.755 49.337", "Si -2.002 10.489 46.275", "Si -0.016 8.648 44.250", "Si -0.800 6.741 47.256", "Pt -3.946 9.876 50.924", "Pt -2.021 7.951 51.614", "Si -1.996 10.492 52.270", "Si -0.071 8.567 50.268", "Si -1.404 2.366 43.216", "Pt -2.714 3.455 44.885", "Pt 0.645 3.017 47.959", "Pt -5.308 8.605 48.561", "Pt -0.613 1.698 45.609", "Si -1.346 2.341 49.339", "Si -0.722 4.101 46.263", "Si 1.294 2.256 44.241", "Si -7.219 8.039 47.262", "Pt -2.663 3.460 50.924", "Pt -0.738 1.535 51.614", "Si -0.713 4.076 52.270", "Si 1.212 2.151 50.268", "Si -5.297 6.191 43.237", "Pt -6.585 7.283 44.915", "Pt -3.208 6.861 47.957", "Pt -1.457 4.755 48.557", "Pt -4.468 5.541 45.592", "Si -5.197 6.188 49.341", "Si -4.574 7.943 46.271", "Si -2.571 6.098 44.188", "Si -3.363 4.194 47.247", "Pt -6.513 7.309 50.924", "Pt -4.588 5.385 51.614", "Si -4.563 7.926 52.270", "Si -2.638 6.001 50.268", "Si 3.737 7.454 43.221", "Pt 2.404 8.555 44.925", "Pt 5.777 8.159 47.954", "Pt -0.178 13.740 48.551", "Pt 4.525 6.826 45.604", "Si 3.786 7.479 49.333", "Si 4.422 9.238 46.248", "Si 6.399 7.413 44.230", "Si -2.083 13.161 47.250", "Pt 2.470 8.593 50.924", "Pt 4.395 6.668 51.614", "Si 4.420 9.209 52.270", "Si 6.345 7.284 50.268", "Si -0.152 11.267 43.215", "Pt -1.460 12.380 44.933", "Pt 1.931 12.009 47.949", "Pt 3.676 9.900 48.542", "Pt 0.671 10.666 45.599", "Si -0.060 11.325 49.337", "Si 0.550 13.070 46.258", "Si 2.553 11.247 44.225", "Si 1.770 9.313 47.250", "Pt -1.380 12.442 50.924", "Pt 0.545 10.517 51.614", "Si 0.570 13.059 52.270", "Si 2.495 11.134 50.268"], "doped": ["Si 7.388 7.701 7.825", "Si 0.037 1.927 9.111", "Si -5.740 5.777 10.470", "Si -5.768 7.702 11.828", "Si 3.858 11.552 13.188", "Si -3.831 5.778 14.548", "Si -1.904 1.929 15.908", "Si -1.897 3.854 17.268", "Si -0.311 3.851 7.825", "Si 0.037 5.776 9.111", "Si -5.740 9.627 10.470", "Si 1.931 3.852 11.828", "Si -3.841 7.702 13.188", "Si -3.831 9.628 14.548", "Si -1.904 5.778 15.908", "Si -1.897 7.703 17.267", "Si 3.539 11.551 7.825", "Si -3.813 5.776 9.111", "Si -1.890 1.927 10.469", "Si -1.919 3.852 11.828", "Si 7.707 7.702 13.188", "Si 0.018 1.928 14.547", "Si -5.754 5.778 15.908", "Si -5.747 7.703 17.268", "Si -4.161 7.701 7.825", "Si -3.813 9.626 9.111", "Si -1.890 5.777 10.469", "Si -1.919 7.702 11.828", "Si 0.008 3.853 13.188", "Si 0.018 5.778 14.548", "Si 1.945 1.929 15.908", "Si 1.952 3.853 17.268", "Si 3.538 3.851 7.825", "Si 3.886 5.776 9.110", "Si -1.890 9.627 10.469", "Si -1.919 11.552 11.828", "Si 0.008 7.702 13.188", "Si 0.018 9.627 14.547", "Si 1.945 5.778 15.908", "Si 1.952 7.703 17.268", "Si 3.538 7.701 7.825", "Si 3.886 9.626 9.111", "Si -1.890 13.476 10.469", "Si 5.780 7.702 11.828", "Si 0.008 11.552 13.188", "Si 0.018 13.477 14.548", "Si 1.945 9.628 15.908", "Si 1.952 11.553 17.268", "Si -0.311 7.701 7.825", "Si 0.037 9.626 9.111", "Si 1.960 5.777 10.469", "Si 1.931 7.702 11.828", "Si 3.858 3.853 13.188", "Si 3.868 5.778 14.548", "Si -1.904 9.628 15.908", "Si -1.897 11.553 17.268", "Si -0.311 11.551 7.825", "Si 0.037 13.476 9.111", "Si 1.960 9.627 10.470", "Si 1.931 11.552 11.828", "Si 3.858 7.702 13.188", "Si 3.868 9.628 14.548", "Si 5.795 5.778 15.908", "Si 5.802 7.703 17.267", "H 5.915 7.701 7.622", "H -7.444 7.701 6.452", "H 0.256 3.851 6.452", "H -1.784 3.851 7.622", "H -3.594 3.851 6.452", "H 2.065 11.551 7.622", "H -3.594 7.701 6.452", "H -5.634 7.701 7.622", "H 2.065 3.851 7.622", "H -3.594 11.551 6.452", "H 4.105 7.701 6.452", "H 2.065 7.701 7.622", "H 0.256 7.701 6.452", "H -1.784 7.701 7.622", "H 0.256 11.551 6.452", "H -1.784 11.551 7.622", "Si 0.029 0.004 18.628", "Si 0.036 1.929 19.988", "Si -5.735 5.779 21.348", "Si -5.727 7.704 22.708", "Si -3.801 3.856 24.069", "Si -3.793 5.780 25.430", "Si -1.860 1.931 26.784", "Si -1.848 3.856 28.144", "Si 0.064 15.405 29.495", "Si 0.029 3.854 18.629", "Si 0.037 5.779 19.988", "Si 1.964 1.929 21.347", "Si 1.972 3.854 22.705", "Si -3.800 7.706 24.070", "Si -3.791 9.632 25.430", "Si -1.861 5.780 26.784", "Si -1.855 7.700 28.148", "Si 0.066 3.850 29.528", "Si -3.820 3.854 18.627", "Si -3.813 5.779 19.987", "Si -1.886 1.929 21.350", "Si -1.879 3.856 22.708", "Si 0.050 0.003 24.068", "Si 0.059 1.930 25.423", "Si -5.714 5.779 26.792", "Si -5.707 7.710 28.144", "Si 3.925 11.532 29.488", "Si -3.820 7.704 18.627", "Si -3.813 9.628 19.987", "Si -1.886 5.779 21.347", "Si -1.879 7.704 22.708", "Si 0.051 3.856 24.066", "Si 0.060 5.780 25.427", "Si 1.984 1.933 26.785", "Si 1.985 3.849 28.158", "Si -3.779 7.694 29.502", "Si 3.879 3.854 18.628", "Si 3.886 5.780 19.987", "Si -1.886 9.629 21.349", "Si -1.880 11.556 22.707", "Si 0.048 7.704 24.067", "Si 0.049 9.630 25.425", "Si 1.980 5.780 26.800", "Si 1.987 7.715 28.150", "Si 3.914 3.859 29.515", "Si 3.879 7.704 18.627", "Si 3.887 9.629 19.988", "Si 5.812 5.781 21.348", "Si 5.819 7.704 22.712", "Si 0.048 11.555 24.066", "Si 0.058 13.477 25.429", "Si 1.972 9.634 26.786", "Si 1.981 11.553 28.153", "Si 3.922 7.718 29.499", "Si 0.030 7.704 18.628", "Si 0.036 9.629 19.988", "Si 1.964 5.780 21.348", "Si 1.971 7.706 22.708", "Si 3.897 3.856 24.067", "Si 3.899 5.778 25.430", "Si -1.867 9.632 26.796", "Si -1.862 11.563 28.155", "Si 0.068 7.712 29.516", "Si 0.029 11.554 18.629", "Si 0.037 13.479 19.989", "Si 1.964 9.629 21.347", "Si 1.971 11.554 22.708", "Si 3.895 7.706 24.073", "Si 3.903 9.634 25.433", "Si 5.829 5.777 26.782", "Si 5.839 7.701 28.136", "Si 0.060 11.580 29.525", "Si 0.043 1.904 30.875", "Si 2.022 13.456 32.240", "Si -5.610 7.693 33.572", "Si -3.726 3.897 34.990", "Si -3.675 5.897 36.241", "Si 0.087 5.786 30.879", "Si -5.711 9.597 32.178", "Si 2.025 3.812 33.510", "Si -3.687 7.835 34.964", "Si -3.166 9.731 36.322", "Si -3.787 5.746 30.836", "Si 5.856 9.615 32.311", "Si -1.807 3.876 33.624", "Si -7.556 7.664 34.860", "Si 0.237 1.948 36.149", "Si -3.764 9.619 30.858", "Si -1.870 5.742 32.182", "Si -1.853 7.653 33.516", "Si 0.170 3.940 34.929", "Si 0.678 5.836 36.317", "Si 3.908 5.804 30.856", "Si -1.842 9.635 32.233", "Si -1.883 11.623 33.539", "Si 0.038 7.671 34.890", "Si -0.717 9.557 36.140", "Si 3.958 9.630 30.880", "Si 5.819 5.848 32.225", "Si 5.761 7.693 33.731", "Si 0.048 11.464 34.883", "S 0.148 13.369 36.097", "Si 0.075 9.649 30.867", "Si 2.018 5.807 32.253", "Si 1.998 7.778 33.604", "Si 3.908 3.855 34.908", "Si 3.131 5.700 36.186", "Si 0.074 13.515 30.895", "Si 2.022 9.644 32.200", "Si 2.042 11.523 33.611", "Si 3.791 7.759 35.175", "Si 3.778 9.822 36.559", "Pt 0.064 6.249 38.621", "Pt 3.115 5.536 41.995", "Pt -2.816 11.147 42.599", "Pt 1.695 3.917 39.460", "Si 2.126 6.232 39.922", "Si 3.738 4.836 38.298", "Si -4.602 10.507 41.083", "Pt -3.814 10.053 38.652", "Pt -0.769 9.332 41.955", "Pt 1.039 7.320 42.596", "Pt -2.166 7.738 39.465", "Si -1.718 10.064 39.891", "Si -0.103 8.713 38.253", "Si -0.778 6.721 41.103", "Si 6.011 9.526 37.437", "Pt -2.803 3.489 39.030", "Pt 0.623 2.993 41.995", "Pt -5.300 8.609 42.554", "Pt -0.442 1.868 39.673", "Si -0.648 4.258 40.080", "Si 1.585 1.772 38.062", "Si -7.227 7.985 41.270", "Si 2.017 13.414 37.465", "Pt -6.590 7.262 39.012", "Pt -3.383 6.694 41.883", "Pt -1.477 4.781 42.488", "Si -4.489 7.882 40.003", "Si -2.246 5.670 38.123", "Si -3.514 4.265 41.150", "Pt 2.190 8.396 39.057", "Pt 5.765 8.186 41.933", "Pt -0.240 13.709 42.632", "Pt 4.497 6.782 39.729", "Si 4.271 9.162 40.203", "Si 6.401 7.506 38.506", "Si -2.124 13.086 41.301", "Pt -1.661 12.234 39.143", "Pt 1.863 11.971 41.955", "Pt 3.615 9.879 42.585", "Pt 0.659 10.639 39.689", "Si 0.449 12.994 40.208", "Si 2.536 11.132 38.259", "Si 1.733 9.233 41.258", "Si 1.158 4.903 43.266", "Pt -0.180 5.998 44.923", "Pt 3.204 5.588 47.959", "Pt -2.747 11.175 48.554", "Pt 1.922 4.247 45.634", "Si 1.215 4.904 49.338", "Si 1.838 6.658 46.271", "Si 3.819 4.796 44.268", "Si -4.652 10.585 47.259", "Pt -0.097 6.026 50.924", "Pt 1.828 4.101 51.614", "Si 1.853 6.643 52.271", "Si 3.778 4.718 50.268", "Si -2.742 8.677 43.215", "Pt -4.022 9.837 44.930", "Pt -0.645 9.438 47.959", "Pt 1.100 7.325 48.552", "Pt -1.925 8.085 45.620", "Si -2.637 8.752 49.335", "Si -2.021 10.491 46.271", "Si -0.035 8.646 44.263", "Si -0.811 6.736 47.259", "Pt -3.946 9.876 50.924", "Pt -2.021 7.951 51.614", "Si -1.996 10.492 52.271", "Si -0.071 8.567 50.268", "Si -1.401 2.381 43.210", "Pt -2.729 3.449 44.885", "Pt 0.636 3.011 47.960", "Pt -5.314 8.603 48.562", "Pt -0.623 1.695 45.598", "Si -1.350 2.334 49.339", "Si -0.739 4.094 46.271", "Si 1.284 2.253 44.230", "Si -7.227 8.045 47.260", "Pt -2.663 3.460 50.924", "Pt -0.738 1.535 51.614", "Si -0.713 4.076 52.271", "Si 1.212 2.151 50.268", "Si -5.306 6.183 43.232", "Pt -6.591 7.281 44.916", "Pt -3.217 6.856 47.958", "Pt -1.465 4.751 48.561", "Pt -4.483 5.533 45.590", "Si -5.204 6.183 49.339", "Si -4.589 7.936 46.274", "Si -2.586 6.101 44.196", "Si -3.372 4.195 47.248", "Pt -6.513 7.309 50.924", "Pt -4.588 5.385 51.614", "Si -4.563 7.926 52.271", "Si -2.638 6.001 50.268", "Si 3.731 7.473 43.221", "Pt 2.389 8.560 44.922", "Pt 5.765 8.155 47.949", "Pt -0.180 13.747 48.551", "Pt 4.504 6.825 45.604", "Si 3.784 7.478 49.335", "Si 4.407 9.238 46.250", "Si 6.381 7.418 44.235", "Si -2.091 13.168 47.254", "Pt 2.470 8.593 50.924", "Pt 4.395 6.668 51.614", "Si 4.420 9.209 52.271", "Si 6.345 7.284 50.268", "Si -0.177 11.271 43.228", "Pt -1.474 12.389 44.933", "Pt 1.915 12.004 47.947", "Pt 3.673 9.906 48.543", "Pt 0.651 10.664 45.609", "Si -0.067 11.324 49.337", "Si 0.538 13.074 46.259", "Si 2.533 11.244 44.235", "Si 1.763 9.314 47.254", "Pt -1.380 12.442 50.924", "Pt 0.545 10.517 51.614", "Si 0.570 13.059 52.271", "Si 2.495 11.134 50.268"]}, "notes_on_the_results": {"warnings": ["At the interface r²SCAN puts S 0.51 eV lower as an interstitial, so the main values aren't those of its lowest site.", "In r²SCAN the Fermi level of the clean cell lies at or past a band edge of Si. Carriers then limit the shift, which depends on the method's gap and the slab's thickness.", "In r²SCAN a site about halfway to the interior of Si differs from the like site there by −0.18 eV, so that reference depends on its depth or its neighbours."]}, "run_times": ["r²SCAN relaxation in our DFT code, 50 runs (313 to 314 atoms): 429 to 1,811 s each on 16 vCPUs (AMD EPYC).", "search of the dopant's sites with the learned potential PET-MAD (313 atoms): 2,258 s on 16 vCPUs (AMD EPYC).", "r²SCAN single point in our DFT code, 14 runs (2 to 314 atoms): 3 to 389 s each on 16 vCPUs (AMD EPYC).", "r²SCAN single point in our DFT code, 16 runs (313 to 314 atoms): 360 to 2,084 s each on 32 vCPUs (AMD EPYC).", "run in our DFT code that needed a larger machine (313 atoms): 808 s on 32 vCPUs (AMD EPYC).", "r²SCAN relaxation in our DFT code (313 atoms): 2,359 s on 60 vCPUs (Intel Xeon).", "run in our DFT code that needed a larger machine (313 atoms): 1,038 s on 60 vCPUs (Intel Xeon).", "r²SCAN single point in our DFT code (313 atoms): 1,297 s on 60 vCPUs (Intel Xeon).", "HSE06 single point in our DFT code, 12 runs (313 to 314 atoms): 296 to 575 s each on 60 vCPUs (AMD EPYC, Intel Xeon).", "HSE06 single point in our DFT code (2 atoms): 7 s on 16 vCPUs (AMD EPYC).", "r²SCAN band edges of a bulk crystal in our DFT code, 2 runs (2 atoms): 5 s each on 16 vCPUs (AMD EPYC).", "HSE06 band edges of a bulk crystal in our DFT code (2 atoms): 7 s on 16 vCPUs (AMD EPYC)."]}